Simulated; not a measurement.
{"formula": "C2H10As2N2O4", "space_group": "C2/c", "property": "point defect", "of": {"defect": "Cl on O's site", "site": ["O", "8f", 0.2008, 0.0973, 0.1981]}, "method": {"name": "r²SCAN+rVV10 supercell at one k-point, searched from several starting structures in PBEsol, relaxed in VASP, given its energies by single points in our DFT code, corrected for its size, and set against HSE06's band edges", "program": "VASP 6.6.1 for the supercells' structures, with our DFT code for their energies, our DFT code for the band edges and the permittivity, and pydefect 0.10.1 for the correction", "known_error": "Twenty donors' levels were 0.15 eV from measured ones on average, but the seven deeper than 0.1 eV were 0.4 off and the worst 1.4; formation energies were 0.5 eV off for Schottky and Frenkel pairs, nearly all in halides, and a like calculation of neutral oxygen vacancies was 0.8 eV off. All those tests but the oxygen vacancies' had VASP's energies for the supercells, and not our DFT code's. The cells weren't relaxed again in our DFT code, which would usually change the energies only slightly. A capture's relaxation and emission peak are more sensitive to that."}, "notes": ["Charges from +1 to −1 were calculated, in a supercell of 120 atoms whose images lie 11.3 Å apart. There, at one mean-value k-point, away from Γ, VASP relaxed 13 defect structures with PBEsol, and then, with r²SCAN+rVV10, the best at each charge that the defect held. A relaxation stops, often at its first step in the second functional, once it is predicted to gain under 4 meV more in the first or 8 meV in the second, and that gain is counted. One that runs out of steps may have up to 50 meV left. The size correction (after Kumagai and Oba) uses a static permittivity of 4.5 to 7.3 by axis.", "The remaining notes are on the crystal's structure and ground state.", "The gap in r²SCAN+rVV10 is typically 20 to 30% too narrow, by our tests."], "caution": "Some of these results are doubtful; see the notes after them.", "values": {"host_band_gap_eV": 4.77, "stable_charges": [1, 0, -1], "transition_levels": [{"charges": "+1/0", "above_valence_band_eV": 2.08, "below_conduction_band_eV": 2.68}, {"charges": "0/-1", "above_valence_band_eV": 2.16, "below_conduction_band_eV": 2.6}], "formation_energy_with_fermi_level_at_valence_band_top_eV": {"+1": -0.04, "0": 2.04, "-1": 4.21}, "formation_energy_with_fermi_level_in_mid_gap_eV": 1.82, "growth_for_these_energies": {"chemical_potentials_from_elements_at_0_K_eV": {"Cl": -2.15, "O": -2.39}, "in_equilibrium_with": ["the phases into which the crystal would decompose, in its place", "elemental C", "solid (NH₄)₂CO₃·H₂O from OQMD", "solid H₂O from the Materials Project", "solid NH₄Cl from the Materials Project", "solid (NH₄)₄(CO₃)(HCO₃)₂·H₂O from the Materials Project"]}, "unpaired_electrons": {"+1": 0, "0": 1, "-1": 0}, "capture_of_a_carrier": {"charge_before": 0, "captures": "electron", "zero_phonon_line_eV": 2.61, "relaxation_energy_eV": null, "mean_phonon_energy_meV": null, "huang_rhys_factor": null, "classical_barrier_to_nonradiative_capture_eV": null, "emission_peak_if_radiative_eV": null, "emission_width_at_300_K_eV": null}}, "structure": {"cell": {"a": 17.807, "b": 4.656, "c": 12.819, "beta": 133.5}, "sites": [["C", "8f", 0.0412, 0.0017, 0.2473], ["H", "8f", 0.034, 0.1871, 0.6904], ["H", "8f", 0.0343, 0.193, 0.1918], ["H", "8f", 0.1514, 0.1834, 0.451], ["H", "8f", 0.1517, 0.1881, 0.9489], ["H", "8f", 0.2048, 0.0024, 0.401], ["As", "8f", 0.1661, 0.4746, 0.1547], ["O", "8f", 0.1612, 0.4979, 0.5163], ["O", "8f", 0.2008, 0.0973, 0.1981], ["N", "8f", 0.1438, -0.0003, 0.3956]], "relaxed_in": "r²SCAN+rVV10", "starting_structure": "a measured one from the Crystallography Open Database"}, "ground_state": {"method": "r²SCAN+rVV10", "program": "our DFT code", "energy_above_hull_meV_per_atom": 93, "magnetic_order": "none"}, "notes_on_the_results": {"notes": ["Aligned by the mean electrostatic potential, HSE06's valence-band top lies 0.45 eV below r²SCAN+rVV10's, and its conduction-band bottom 0.44 eV above r²SCAN+rVV10's, whose gap is 3.87 eV with the supercell's settings. Unless it is said below, a deep level stays put while those edges move, so its depth changes by that edge's shift.", "The formation energies and levels are from single points in our DFT code with r²SCAN+rVV10, at the same k-point, on the structures that VASP relaxed: the perfect cell's and the defect's at charges of +1, 0 and −1. The elements' energies are our DFT code's too, as the chemical potentials are. The structures, the spins, the orbitals that decide which states count and the relaxation that follows a capture are VASP's. So are r²SCAN's own gap and band edges above, and the energy by which the perfect crystal traps a carrier, which therefore compares only roughly with the energies here.", "At a charge of +1, it has 2 As at 2.42 to 2.65 Å and 5 H at 2.64 to 2.84 Å, where O had 2 As at 1.82 Å and 3 H at 2.59 to 2.95 Å, and lies 0.7 Å off the site, and one As atom has moved 0.8 Å away from the defect's site. At a charge of 0, with one unpaired electron and 64% of the atoms' spin on one As, it has 1 As at 2.30 Å and 3 H at 2.57 to 2.79 Å, where O had 2 As at 1.82 Å and 1 H at 2.70 Å (of which 1 As is now 3.28 Å away), and lies 1.1 Å off the site. At a charge of −1, it has 6 H at 2.52 to 2.84 Å, 2 As at 2.70 to 2.78 Å and 2 C at 3.04 Å, where O had 3 As at 1.82 to 2.94 Å and 2 H at 2.70 to 2.95 Å (of which 1 As is now 3.59 Å away), and lies 1.9 Å off the site.", "By these energies the crystal can't form from H₂, N₂ and O₂ at 1000 K and 1 bar (−0.71 eV for H, −1.03 eV for N and −1.10 eV for O), so, of the growths that its competing phases allow, the one that needs the least of those gases is taken, whether or not it is the best. These energies put the crystal 93 meV per atom above its competing phases of other formulas, so it is taken as level with them, which narrows the chemical potentials' range or fixes them.", "At a charge of 0 the defect can capture an electron from the conduction-band bottom, which frees 2.61 eV. The energy that the atoms then give to phonons is uncertain, since before they move the captured carrier may lie partly in a band, so it isn't given, and nor is what follows from it. Any error in HSE06's gap passes into these energies. The electron is taken from its band's edge, though by this method it first traps itself in this crystal, by 0.91 eV, which would lower the zero-phonon line by as much.", "It didn't settle on every site, so a lower one may have been missed.", "With the Fermi level less than 0.04 eV above the valence-band top, or less than 0.56 eV below the conduction-band bottom, its energy is below zero, so it would form until it had pushed the Fermi level back. No growth is in equilibrium with so unstable a crystal. Its own atoms' chemical potentials are on average 0.09 eV higher than those that are used, and one element's may be many times that, which would shift the formation energies, but not the levels.", "The charge 0 is stable by only 0.04 eV, which is within this method's error, so it may not be stable at all. Only the nearest neighbours are listed, so longer bonds may be left out. HSE06 often makes so wide a gap too narrow, by a few tenths of an eV or, in the widest, by over 2 eV, so levels may lie further from one edge or both than is given, and one just inside the true gap may be missed. The edges' error also passes into the formation energies of charged states, and of those with a shallow or localised carrier."]}, "run_times": {"this_property": ["Our DFT code, r²SCAN single point (40 atoms, 24 k-points): 20 s on 4 vCPUs (AMD EPYC).", "Our DFT code, r²SCAN single point (40 atoms, 120 k-points): 12 s on 16 vCPUs (AMD EPYC).", "Our DFT code, r²SCAN single point with band energies, 3 runs (40 atoms, 24 k-points): from 8 s (bands at 22 k-points) to 10 s (bands at 64 k-points) on 16 vCPUs (AMD EPYC), summing to 27 s.", "Our DFT code, HSE06 single point with band energies (40 atoms, 24 k-points, bands at 3 k-points): 2.0 min on 16 vCPUs (AMD EPYC).", "Our DFT code, r²SCAN single point with band energies (40 atoms, 60 k-points, bands at 4 k-points): 7 s on 16 vCPUs (AMD EPYC).", "Our DFT code, r²SCAN DFPT Γ-point phonons, permittivity and Born charges with their ground state (40 atoms, 24 k-points, further k-points of its own for the field's response): 40 s on 16 vCPUs (AMD EPYC).", "pydefect, finite-size charge corrections, 13 runs: 1 to 3 s each on 4 vCPUs (AMD EPYC), summing to 30 s.", "Our DFT code, r²SCAN+rVV10 single point, 4 runs (120 atoms, 1 k-point): from 32 s (charged cell) to 57 s (spin-polarised) on 4 vCPUs (Intel Xeon), summing to 2.7 min.", "Our DFT code, r²SCAN+rVV10 single point with band energies (40 atoms, 60 k-points, bands at 4 k-points): 33 s on 4 vCPUs (Intel Xeon).", "Its runs, timed or not, include those on the perfect crystal, and any on an element, but not those behind its hull of competing phases."]}}